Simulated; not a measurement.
{"formula": "K2GeCl4F2", "space_group": "C2/m", "property": "refractive index and optical absorption", "method": {"name": "r²SCAN by independent particles, moved to HSE06's gap, without excitons, local fields, phonons or spin–orbit coupling", "program": "dft", "known_error": "In our tests on 54 crystals with direct gaps over 1.2 eV, it missed the refractive index measured below the gap by 3% on average, while Abbe numbers were about a quarter too high, and absorption near the edge was often only half the measured."}, "notes": ["The onsets rest on HSE06's gap, which is too narrow in such halides, and leave out excitons, which lower a real edge and so take back part of that error. In our tests on five, that gap lay from 1.5 eV under the measured edge of absorption to 0.3 above it.", "The remaining notes are on the crystal's structure and ground state.", "The gap of a halide in r²SCAN is typically 25 to 35% too narrow, by our tests."], "values": {"refractive_index_at_long_wavelengths": 1.62, "electronic_permittivity": 2.63, "refractive_index_at_589_nm": 1.64, "refractive_index_at_589_nm_by_polarisation": {"nearly perpendicular to the bc plane": 1.58, "at 8° from c": 1.67, "along b": 1.67}, "birefringence_at_long_wavelengths": 0.086, "birefringence_at_589_nm": 0.095, "abbe_number": 47, "onset_of_direct_absorption_at_1_per_μm_eV": 5.27, "onset_above_band_gap_eV": 0.7, "onset_of_direct_absorption_at_10_per_μm_eV": 5.74, "direct_absorption_at_589_nm_per_μm": 0, "efficiency_of_an_ideal_solar_cell_0.5_μm_thick_by_direct_absorption_percent": 0.0}, "structure": {"cell": {"a": 11.123, "b": 6.87, "c": 6.834, "beta": 126.86}, "sites": [["K", "4i", 0.25, 0, 0.7931], ["Ge", "2a", 0, 0, 0], ["Cl", "8j", 0.0304, 0.237, 0.265], ["F", "4i", 0.1986, 0, 0.1437]], "relaxed_in": "r²SCAN", "starting_structure": "a calculated one, made by putting other elements into a structure from the Materials Project or the Crystallography Open Database and relaxing it with the learned potential PET-OMat"}, "ground_state": {"method": "r²SCAN", "program": "dft", "energy_above_hull_meV_per_atom": 25, "magnetic_order": "none"}, "notes_on_the_results": {"notes": ["Every transition is moved up by 0.93 eV, which makes the least direct gap 4.56 eV, as in HSE06. That is also its band gap.", "The transition across r²SCAN's least direct gap, at Γ, is forbidden or nearly so: its Kane energy 2|p|²/m is under 0.01 eV. The first transition at that point whose mean Kane energy is 1 eV or more lies 0.73 eV higher.", "Direct absorption that is under 1 per μm, but can still matter in a thick piece, begins at the least direct gap of 4.56 eV.", "Some polarisation reaches 1 per μm at 5.21 eV, and at 5.64 eV all of them do, a spread of 0.43 eV. The first polarisation lies along b and the last nearly perpendicular to the bc plane, 90° apart.", "Up to 12 eV, the mean ε₂, smoothed by 0.1 eV, has peaks of 0.78 at 5.9 eV, 1.7 at 7.4 eV, 4.6 at 9.6 eV and 4.7 at 10.9 eV."]}, "run_times": {"this_property": ["HSE06 single point with band energies (9 atoms, 3×3×3 k-mesh, bands at 4 k-points): 9 s on 16 vCPUs (Intel Xeon).", "r²SCAN single point with independent-particle optics (9 atoms, 84 k-points, 77 bands, k·p interpolation between the k-points): 71 s on 4 vCPUs (Intel Xeon).", "r²SCAN single point with independent-particle optics (9 atoms, 84 k-points, 1 k-point for the optics, 21 empty bands): 19 s on 4 vCPUs (Intel Xeon).", "Together these used 8.4 vCPU-minutes."]}}